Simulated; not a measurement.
{"formula": "Fe5NiIr4", "space_group": "P4/mmm", "property": "relaxed structure and formation energy", "method": {"name": "r²SCAN", "program": "dft", "known_error": "On magnetic metals in our tests, it missed measured formation enthalpies by 0.08 eV per atom and volumes by 2% on average. Its competing phases and elements may have used any of our builds. Put on one zero, their energies agreed within 0.13 meV per atom in nine of ten, but about one magnetic run in fifty ended in another state."}, "notes": ["A learned potential took the relaxation's first steps, and DFT finished it. No distortion of lower symmetry was looked for, except any that an order of spins or orbitals brings, so the crystal may be unstable against one.", "The values with spin–orbit coupling rest on a further run, with no atom moved and the spins started along c. All the others leave it out.", "The hull is built from a list of measured and predicted phases of these elements, in the same method. Most of those were relaxed by a learned potential and then loosely by DFT, which in a few left the potential's cell as it was.", "In our tests the cohesive energies of 22 transition metals missed by 0.4 eV per atom on average, and a compound carries its elements' errors in proportion.", "The states at the Fermi level are averaged over about 0.1 eV.", "A label such as Fe1 counts that element's sites, in the structure's order.", "The formation energy is relative to ferromagnetic bcc Fe, ferromagnetic fcc Ni and fcc Ir.", "Our list of phases has no other structure of this formula, so none was compared.", "r²SCAN puts the magnetic metals Cr, Fe and Co too low in energy beside many of their compounds, so one that has been made can seem unstable, most of all where that element is among its competing phases. In our tests, the formation energies of CoSb, Co₂P, Zr₂Co, HfCo₂, FeGe, FeSi and Cr₃Si lay about 0.1 to 0.2 eV per atom above measured ones, but those of Pt's alloys with Cr or Fe (CrPt₃, FePt, FePt₃ and Fe₃Pt) lay about as far below.", "r²SCAN can give a metal moments that are too large, or that the real one lacks, and can choose the wrong order."], "caution": "Some of these results are doubtful; see the notes after them.", "values": {"formation_energy_eV_per_atom": -0.154, "energy_above_hull_meV_per_atom": 32, "cohesive_energy_eV_per_atom": 5.8, "band_gap_eV": 0.0, "states_at_fermi_level_per_eV_per_atom": 0.37, "unenhanced_sommerfeld_coefficient_mJ_per_K2_per_mol_of_atoms": 0.88, "density_g_per_cm3": 14.14, "volume_Å3_per_atom": 13.0, "magnetic_order": "antiferromagnetic", "kind_of_order_is_decided_in_this_method": true, "net_moment_μB_per_formula_unit": 0.0, "formation_energy_with_spin_orbit_eV_per_atom": -0.148, "band_gap_with_spin_orbit_eV": 0.0, "states_at_fermi_level_with_spin_orbit_per_eV_per_atom": 0.38, "dimensions_of_bonding": 3, "is_polar": false, "nearest_neighbours_Å": {"Fe–Ni": 2.48, "Fe–Ir": 2.57}, "neighbours": {"Fe1": "8 Ir at 2.61 Å and 4 Fe at 2.83 Å [cuboctahedron]", "Fe2": "8 Ir (4 at 2.60 and 4 at 2.62 Å) and 4 Fe at 2.83 Å [cuboctahedron]", "Fe3": "4 Ni at 2.48 Å, 4 Ir at 2.57 Å and 4 Fe at 2.83 Å", "Ni": "8 Fe at 2.48 Å and 4 Ni at 2.83 Å", "Ir1": "8 Fe (4 at 2.60 and 4 at 2.61 Å) and 4 Ir at 2.83 Å [cuboctahedron]", "Ir2": "8 Fe (4 at 2.57 and 4 at 2.62 Å) and 4 Ir at 2.83 Å"}, "shortest_distances_of_other_pairs_Å": {"Ni–Ir": 3.09}, "lowest_mixture_of_other_formulas": [{"formula": "FeIr", "space_group": "Pm-3m", "share_of_atoms": 0.733, "formation_energy_eV_per_atom": -0.2, "structure_is_by_analogy": true}, {"formula": "Fe3Ir", "space_group": "P4/mmm", "share_of_atoms": 0.133, "formation_energy_eV_per_atom": -0.164, "structure_is_by_analogy": true}, {"formula": "FeNi3", "space_group": "Pm-3m", "share_of_atoms": 0.133, "formation_energy_eV_per_atom": -0.13, "structure_is_from": "the Materials Project"}], "energy_above_that_mixture_meV_per_atom": 32}, "structure": {"cell": {"a": 2.829, "c": 16.244}, "sites": [["Fe", "1a", 0, 0, 0], ["Fe", "2g", 0, 0, 0.2056], ["Fe", "2g", 0, 0, 0.4094], ["Ni", "1d", 0.5, 0.5, 0.5], ["Ir", "2h", 0.5, 0.5, 0.1031], ["Ir", "2h", 0.5, 0.5, 0.3098]], "relaxed_in": "r²SCAN", "before_relaxation": {"source": "a calculated one from the Alexandria database", "space_group": "P4/mmm", "cell": {"a": 2.662, "c": 18.062}, "sites": [["Fe", "1a", 0, 0, 0], ["Fe", "2g", 0, 0, 0.203], ["Fe", "2g", 0, 0, 0.4065], ["Ni", "1d", 0.5, 0.5, 0.5], ["Ir", "2h", 0.5, 0.5, 0.1023], ["Ir", "2h", 0.5, 0.5, 0.3028]]}}, "notes_on_the_results": {"notes": ["In its magnetic order, a distortion strains the crystal by up to 0.7%, which is averaged out in the structure that is given."]}, "run_times": {"relaxation_and_ground_state": ["The learned potential PET-OMat, first guess at the structure, which DFT may not use (10 atoms): 8 s on 4 vCPUs (AMD EPYC).", "r²SCAN single point, 28 runs: from 11 s (10 atoms, 72 k-points, spin-polarised) to 64 s (10 atoms, 484 k-points, spin-polarised, light settings) on 4 vCPUs, summing to 14 min.", "r²SCAN single point, 32 runs (20 atoms, spin-polarised): from 8 s (196 k-points, light settings) to 41 s (364 k-points) on 16 vCPUs, summing to 9.6 min.", "r²SCAN relaxation, 10 runs (spin-polarised): from 8 s (10 atoms, 288 k-points, 4 steps) to 94 s (20 atoms, 160 k-points, 9 steps) on 16 vCPUs, summing to 6.0 min.", "r²SCAN single point with band energies (20 atoms, 364 k-points, bands at 174 k-points, spin-polarised): 68 s on 16 vCPUs (Intel Xeon).", "r²SCAN single point with density of states (20 atoms, 72 k-points, 576-point k-mesh for the density of states, spin-polarised): 75 s on 16 vCPUs (Intel Xeon).", "r²SCAN+SOC single point with density of states (20 atoms, 72 k-points, 576-point k-mesh for the density of states): 3.1 min on 16 vCPUs (Intel Xeon).", "Together these used 6.6 vCPU-hours."]}}